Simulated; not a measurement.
{"formula": "Nb4VRu5", "space_group": "P4/mmm", "property": "plasma frequency and Fermi velocity", "method": {"name": "r²SCAN", "program": "The DFT code and BoltzTraP2 26.3.1", "known_error": "In our tests on 28 metals, its plasma frequencies missed the measured ones by 13% in the median and were mostly too high, most of all in the magnets Fe and FeSn, at 1.7 and 2.6 times the measured."}, "notes": ["BoltzTraP2 interpolated the bands from 2240 irreducible k-points. The sums over the Fermi surface are at 300 K, without spin–orbit coupling. The plasma frequency is Drude's, unscreened. All electrons are taken to have one mean free path λ, which isn't calculated. Correlations that make electrons heavier are left out."], "values": {"plasma_frequency_eV": 4.87, "rms_fermi_velocity_1e5_m_per_s": 3.79, "resistivity_times_mean_free_path_1e-16_ohm_m2": 8.95, "lowest_plasma_frequency_eV": 3.38, "highest_plasma_frequency_eV": 5.47, "resistivity_times_mean_free_path_along_best_axis_1e-16_ohm_m2": 7.42, "resistivity_times_mean_free_path_along_worst_axis_1e-16_ohm_m2": 15.2}, "structure": {"cell": {"a": 3.01, "c": 16.919}, "sites": [["Nb", "2g", 0, 0, 0.1941], ["Nb", "2g", 0, 0, 0.3985], ["V", "1a", 0, 0, 0], ["Ru", "1d", 0.5, 0.5, 0.5], ["Ru", "2h", 0.5, 0.5, 0.0843], ["Ru", "2h", 0.5, 0.5, 0.3034]], "relaxed_in": "r²SCAN", "starting_structure": "a calculated one from the Alexandria database"}, "ground_state": {"method": "r²SCAN", "program": "dft", "energy_above_hull_meV_per_atom": 67, "magnetic_order": "none"}, "notes_on_the_results": {"notes": ["The plasma frequency is 5.47 eV in the ab plane and 3.38 along c, with a root mean square of 4.87. On their own k-mesh, these sums have 0.97 states per eV and atom at the Fermi level.", "The resistivity times λ is 7.42 × 10⁻¹⁶ Ω m² in the ab plane and 15.2 along c, with a harmonic mean of 8.95."]}, "run_times": {"this_property": ["r²SCAN single point with band energies (10 atoms, 324 k-points, bands at 63 k-points): 16 s on 4 vCPUs (AMD EPYC).", "r²SCAN single point with band energies, 10 runs (10 atoms, 324 k-points): from 8 s (bands at 156 k-points) to 21 s (bands at 746 k-points) on 16 vCPUs, summing to 2.7 min.", "BoltzTraP2, band interpolation and Boltzmann transport, 5 runs (10 atoms, 15 bands): from 5 s (63 irreducible k-points) to 35 s (2,240 irreducible k-points) on 4 vCPUs (AMD EPYC), summing to 65 s.", "Together these used 49 vCPU-minutes."]}}